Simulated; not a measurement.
{"formula": "Mg2Ti3O8", "space_group": "P6_3mc", "property": "point defect", "of": {"defect": "Nb on Ti's site"}, "method": {"name": "r²SCAN supercell at one k-point, searched from several starting structures in PBEsol, relaxed in VASP, given its energies by single points in our DFT code, corrected for its size, and set against HSE06's band edges", "program": "VASP 6.6.1 for the supercells' structures, with our DFT code for their energies, our DFT code for the band edges and the permittivity, and pydefect 0.10.1 for the correction", "known_error": "Twenty donors' levels were 0.15 eV from measured ones on average, but the seven deeper than 0.1 eV were 0.4 off and the worst 1.4; formation energies were 0.5 eV off for Schottky and Frenkel pairs, nearly all in halides, and a like calculation of neutral oxygen vacancies was 0.8 eV off. All those tests but the oxygen vacancies' had VASP's energies for the supercells, and not our DFT code's. The cells weren't relaxed again in our DFT code, which would usually change the energies only slightly. A capture's relaxation and emission peak are more sensitive to that."}, "notes": ["Charges from +1 to −1 were calculated, in a supercell of 78 atoms whose images lie 10.2 Å apart. There, at one mean-value k-point, away from Γ, VASP relaxed ten defect structures with PBEsol, and then, with r²SCAN, the best at each charge that the defect held. A relaxation stops, often at its first step in the second functional, once it is predicted to gain under 4 meV more in the first or 8 meV in the second, and that gain is counted. One that runs out of steps may have up to 50 meV left. The size correction (after Kumagai and Oba) uses a static permittivity of 8 to 83 by axis.", "Only the nearest neighbours are listed, so longer bonds may be left out. In such a compound of Ti, HSE06's gap may be too wide as well as too narrow, and the levels' depths err with it. The edges' error also passes into the formation energies of charged states, and of those with a shallow or localised carrier.", "The remaining notes are on the crystal's structure and ground state.", "In a wide-gap oxide of Ti, V, Nb, Ta, Mo or W, the gap in r²SCAN is typically 0 to 15% below the measured edge of absorption, by our tests."], "caution": "Some of these results are doubtful; see the notes after them.", "values": {"host_band_gap_eV": 4.39, "stable_charges": [1, 0], "further_charges_may_be_stable": true, "transition_levels": [{"charges": "+1/0", "above_valence_band_eV": 3.58, "below_conduction_band_eV": 0.81, "kind": "electron localised at the defect"}], "formation_energy_with_fermi_level_at_valence_band_top_eV": {"+1": -3.4, "0": 0.18}, "formation_energy_with_fermi_level_in_mid_gap_eV": -1.21, "growth_for_these_energies": {"favours_the_defect": "most", "chemical_potentials_from_elements_at_0_K_eV": {"Nb": -0.94, "Ti": -2.46}, "in_equilibrium_with": ["the phases into which the crystal would decompose, in its place", "solid MgTi₂O₅ from the Materials Project", "solid MgTiO₃ from the Materials Project", "solid MgNb₂O₆ from the Materials Project", "solid TiNb₃O₆ from the Materials Project"]}, "unpaired_electrons": {"+1": 0, "0": 1}, "capture_of_a_carrier": {"charge_before": 0, "captures": "hole", "zero_phonon_line_eV": 3.58, "relaxation_energy_eV": 0.94, "mean_phonon_energy_meV": 70, "huang_rhys_factor": 13.4, "classical_barrier_to_nonradiative_capture_eV": 1.84, "emission_peak_if_radiative_eV": 2.64, "emission_width_at_300_K_eV": 0.65}}, "structure": {"cell": {"a": 5.915, "c": 9.341}, "sites": [["Mg", "2b", "1/3", "2/3", 0], ["Mg", "2b", "1/3", "2/3", 0.3931], ["Ti", "6c", 0.1628, 0.8372, 0.6726], ["O", "2a", 0, 0, 0.0649], ["O", "2b", "1/3", "2/3", 0.7856], ["O", "6c", 0.1634, 0.8366, 0.2713], ["O", "6c", 0.4811, 0.5189, 0.5503]], "relaxed_in": "r²SCAN", "starting_structure": "a calculated one from the Materials Project"}, "ground_state": {"method": "r²SCAN", "program": "our DFT code", "energy_above_hull_meV_per_atom": 48, "magnetic_order": "none"}, "notes_on_the_results": {"notes": ["Aligned by the mean electrostatic potential, HSE06's valence-band top lies 0.69 eV below r²SCAN's, and its conduction-band bottom 0.55 eV above r²SCAN's, whose gap is 3.15 eV with the supercell's settings. Unless it is said below, a deep level stays put while those edges move, so its depth changes by that edge's shift.", "The formation energies and levels are from single points in our DFT code with r²SCAN, at the same k-point, on the structures that VASP relaxed: the perfect cell's and the defect's at charges of +1, 0 and −1, and also as the trapped electron distorts it. The elements' energies are our DFT code's too, as the chemical potentials are. The structures, the spins, the orbitals that decide which states count and the relaxation that follows a capture are VASP's. So are r²SCAN's own gap and band edges above, and the energy by which the perfect crystal traps a carrier, which therefore compares only roughly with the energies here.", "At the level (+1/0) the electron is localised on a single Ti (one with 6 O neighbours). Its energy is taken from the orbital that it fills, in the distorted cell with that orbital empty, since r²SCAN would spread it out, and moves with the conduction-band bottom from r²SCAN to HSE06. It isn't known whether the defect can turn negative, since no starting structure put a second electron into the first one's distortion.", "At a charge of +1, it has 6 O at 1.94 to 2.06 Å, where Ti had 6 O at 1.91 to 2.04 Å. At a charge of 0 the defect has the localised electron. 53% of its orbital is on one Ti, with 20% on one Nb nearby. The Ti's 6 bonds to O, of 1.91 to 2.02 Å, change by between −0.01 and +0.11 Å.", "These energies put the crystal 48 meV per atom above its competing phases of other formulas, so it is taken as level with them, which narrows the chemical potentials' range or fixes them.", "At a charge of 0 the defect can capture a hole from the valence-band top, which frees 3.58 eV. The atoms then move, by 1.4 amu^½ Å in mass-weighted distance, and give 0.94 eV to phonons, so the emission peaks at 2.64 eV. Of that relaxation, 0.45 eV is the correction for the cell's size, mostly for the ions' polarisation beyond it. The motion and its forces are only those within the cell. By the forces that set off that motion, the phonons' mean energy is 70 meV, and so the Huang–Rhys factor is 13. That makes the band 0.61 eV wide at half its height in the cold, and 0.65 eV at 300 K. The two states' parabolas cross 1.8 eV up, which is the classical barrier to capture without light. Any error in HSE06's gap passes into these energies. Stiff modes rule the phonons' mean energy, so the Huang–Rhys factor is a lower bound. This isn't the light of a transition within Nb's own d or f shells, which wasn't calculated. The hole is taken from its band's edge, though by this method it first traps itself in this crystal, by 0.96 eV, which would lower the zero-phonon line by as much. In our tests in GaN, this method's emission peaks were 0.15 to 0.9 eV too low.", "Where Nb has a partly filled d or f shell, its levels are less sure, since r²SCAN misplaces such a shell. At a charge of −1 the extra electrons spread widely from each of the search's usual starting structures that settled in PBEsol, whose conduction band lies too low. So four distorted starting structures were relaxed again at a k-point where that band lies 0.14 eV higher. None gave a settled structure with those electrons localised in the gap. A DX centre isn't ruled out.", "By this method an electron also traps itself in the perfect crystal, by 0.52 eV, so no more than the rest of its depth binds it to the defect.", "O₂ is taken as no richer than at 1000 K and 1 bar, and all else is at 0 K. With the Fermi level less than 3.40 eV above the valence-band top its energy is below zero, so it would form until it had pushed the Fermi level back.", "The remaining notes are on the crystal's structure and ground state.", "Learned potentials relaxed some other structures of this formula and put them higher, and DFT didn't calculate them, so one may still be lower."]}, "run_times": {"this_property": ["Our DFT code, r²SCAN single point (26 atoms, 48 k-points): 7 s on 4 vCPUs (Intel Xeon 6975P-C).", "Our DFT code, HSE06 single point with band energies (26 atoms, 32 k-points, bands at 1 k-point): 62 s on 16 vCPUs (AMD EPYC).", "Our DFT code, r²SCAN single point with band energies (26 atoms, 75 k-points, bands at 4 k-points): 15 s on 4 vCPUs (Intel Xeon 6975P-C).", "Our DFT code, r²SCAN DFPT Γ-point phonons, permittivity and Born charges with their ground state (26 atoms, 48 k-points, further k-points of its own for the field's response): 72 s on 16 vCPUs (AMD EPYC).", "pydefect, finite-size charge corrections, 18 runs: 2 to 4 s each on 4 vCPUs (Intel Xeon), summing to 39 s.", "Our DFT code, r²SCAN single point, 5 runs (78 atoms, 1 k-point): from 17 s to 40 s (both of those: charged cell) on 4 vCPUs (Intel Xeon), summing to 2.4 min.", "Our DFT code, r²SCAN single point with band energies (26 atoms, 75 k-points, bands at 13 k-points): 15 s on 4 vCPUs (Intel Xeon).", "Its runs, timed or not, include those on the perfect crystal, and any on an element, but not those behind its hull of competing phases."]}}